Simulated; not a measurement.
{"formula": "TlMgMnCl6", "space_group": "P-3", "property": "orbital make-up of the electronic states", "method": {"name": "r²SCAN+U+rVV10 (U = 1.7 eV on Mn), with Löwdin's projections of the states", "program": "our DFT code", "known_error": "In our tests on eleven compounds of Cr to Ni, VASP's U, which acts on other orbitals than our DFT code's, gave the d states 1 to 9 points more of the valence edge, in one made the lowest empty state another band's, and moved the d states' centre up by up to 0.4 eV and the anion's p down by up to 0.6 in the five where those were compared, while another choice of orbitals often changes a share by 10 to 60% of itself."}, "notes": ["Our DFT code projects the states on free atoms' orbitals, made orthogonal by Löwdin's method, and our own script averages over energy, so counts and shares are approximate.", "A shell's centre is the mean energy of the middle 80% of its filled states, over all its element's atoms, and its marks are the means around their 10% and 90% points. Its count includes its share of the bonds, so a formally empty shell has one too.", "Energies are from the valence-band top, and states are counted down to −12 eV, or −17 for Tl 6s, Tl 6p and Cl 3p. A shell may have gaps between its marks, so its centre is a mean and needn't be a level. Weight in a distant band can pull a mark far out, and the centre too.", "The U lowers the filled states of the shell that it acts on and raises the empty ones, so these figures depend on its size.", "The shares of the highest filled and the lowest empty state are means over any states that are degenerate with them. Those within 0.3 eV can differ, since a flatter band nearby can outweigh that state.", "The rest of the states lies in shells that aren't named, such as most elements' outer s, or in no orbital, as between the atoms. Most metals' empty p shells aren't projected on, so their neighbours' counts and shares take in part of that weight.", "These states are calculated without spin–orbit coupling, which would split Tl 6p.", "The remaining notes are on the crystal's structure and ground state.", "In our tests on five chlorides and bromides, the gap in r²SCAN with a U was up to 1.5 eV too narrow.", "r²SCAN+U+rVV10 can choose the wrong magnetic order, or give one to a crystal that really has none."], "caution": "The crystal's structure or ground state is in some doubt; see the notes after the results.", "structure": {"cell": {"a": 6.453, "c": 12.683}, "sites": [["Tl", "1a", 0, 0, 0], ["Tl", "1b", 0, 0, 0.5], ["Mg", "2d", "1/3", "2/3", 0.2349], ["Mn", "2d", "1/3", "2/3", 0.7632], ["Cl", "6g", 0.0017, 0.344, 0.1145], ["Cl", "6g", 0.0036, 0.6373, 0.3361]], "relaxed_in": "r²SCAN+U+rVV10 (U = 1.7 eV on Mn)", "starting_structure": "a calculated one from the Alexandria database"}, "values": {"filled_shells": {"Tl 6s": {"electrons_per_atom": 1.5, "centre_eV": -3.89, "lower_mark_eV": -8.0, "upper_mark_eV": -0.3}, "Tl 6p": {"electrons_per_atom": 1.0, "centre_eV": null, "lower_mark_eV": null, "upper_mark_eV": -1.9}, "Mn 3d": {"electrons_per_atom": 5.2, "centre_eV": -2.74, "lower_mark_eV": -4.1, "upper_mark_eV": -0.5}, "Cl 3p": {"electrons_per_atom": 5.6, "centre_eV": -2.34, "lower_mark_eV": -4.1, "upper_mark_eV": -0.9}}, "shares_within_0.3_eV_of_the_valence_band_top_percent": {"Cl 3p": 62, "Mn 3d": 27, "Tl 6s": 8, "Tl 6p": 1, "the rest": 2}, "shares_within_0.3_eV_of_the_conduction_band_bottom_percent": {"Cl 3p": 49, "Tl 6s": 42, "Mn 3d": 3, "the rest": 6}, "shares_of_the_highest_filled_state_percent": {"Cl 3p": 60, "Mn 3d": 22, "Tl 6s": 15, "Tl 6p": 1, "the rest": 2}, "shares_of_the_lowest_empty_state_percent": {"Cl 3p": 45, "Tl 6s": 42, "Tl 6p": 1, "the rest": 12}}, "ground_state": {"method": "r²SCAN+U+rVV10", "program": "our DFT code", "energy_above_hull_meV_per_atom": 47, "magnetic_order": "antiferromagnetic"}, "notes_on_the_results": {"notes": ["Part of Tl 6p lies far down, among the s bands, which pull its lower mark down to −15.1 eV, and can pull its centre too, which comes out at −7.12 eV, so neither is given as a value.", "The remaining notes are on the crystal's structure and ground state.", "The crystal's relaxation began in space group P-31c with 18 atoms in the primitive cell, and didn't keep that symmetry.", "Against the structure on which the magnetic orders were first compared, the lowest one's relaxation strains the crystal by up to 3.7% and shifts atoms by up to 0.36 Å."]}, "run_times": {"this_property": ["Our DFT code, r²SCAN+U+rVV10 single point with density of states (36 atoms, 108 k-points, 300-point k-mesh for the density of states, spin-polarised): 14 min on 16 vCPUs (Intel Xeon)."]}}